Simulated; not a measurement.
{"formula": "Ba2Au5Sb3", "space_group": "Ibam", "property": "electric field gradients and quadrupole couplings", "method": {"name": "r²SCAN+rVV10", "program": "dft", "known_error": "These runs use's own PAW data, which differ from the ground state's."}, "notes": ["The gradients are for atoms at rest. Vzz is the tensor's principal value of largest size. A coupling is the size of eQVzz/h, for the isotope's tabulated quadrupole moment Q (Stone, IAEA, INDC(NDS)-0833, 2021). A site's number counts its element's sites in the structure's order.", "Spin–orbit coupling is left out, which can move the gradients at and beside Au and Sb. In our tests it moved some heavy elements' by next to nothing, and Bi's in Bi₂Se₃ by over half."], "caution": "Some of these results are doubtful; see the notes after them.", "values": {"sites": {"Ba": {"Vzz_1e21_V_per_m2": -1.5, "asymmetry": 0.34, "isotope": "137Ba", "quadrupole_coupling_size_MHz": 8.54, "highest_NQR_line_MHz": 4.35}, "Au1": {"Vzz_1e21_V_per_m2": -4.67, "asymmetry": 0.11, "Vzz_axis": "along a", "isotope": "197Au", "quadrupole_coupling_size_MHz": 61.8, "highest_NQR_line_MHz": 31.0}, "Au2": {"Vzz_1e21_V_per_m2": -5.72, "asymmetry": 0.9, "Vzz_axis": "at 38° to its shortest bond (to Sb)", "isotope": "197Au", "quadrupole_coupling_size_MHz": 75.7, "highest_NQR_line_MHz": 42.6}, "Au3": {"Vzz_1e21_V_per_m2": -9.74, "asymmetry": 0.45, "Vzz_axis": "towards a neighbouring Sb", "isotope": "197Au", "quadrupole_coupling_size_MHz": 129, "highest_NQR_line_MHz": 66.5}, "Sb1": {"Vzz_1e21_V_per_m2": -27.4, "asymmetry": 0.11, "isotope": "121Sb", "quadrupole_coupling_size_MHz": 360, "highest_NQR_line_MHz": 108}, "Sb2": {"Vzz_1e21_V_per_m2": 6.96, "asymmetry": 0.81, "isotope": "121Sb", "quadrupole_coupling_size_MHz": 91.4, "highest_NQR_line_MHz": 24.9}}}, "structure": {"cell": {"a": 11.024, "b": 13.402, "c": 6.919}, "sites": [["Ba", "8j", 0.2399, 0.1276, 0], ["Au", "4a", 0, 0, 0.25], ["Au", "8g", 0, 0.2587, 0.25], ["Au", "8j", 0.1364, 0.3824, 0], ["Sb", "4b", 0.5, 0, 0.25], ["Sb", "8j", 0.1219, 0.8687, 0]], "relaxed_in": "r²SCAN+rVV10", "starting_structure": "a calculated one from the Alexandria database"}, "ground_state": {"method": "r²SCAN+rVV10", "program": "dft", "energy_above_hull_meV_per_atom": 30, "magnetic_order": "none"}, "notes_on_the_results": {"notes": ["At Au1, a coarser mesh of k-points changes the gradient by 5%.", "By Löwdin's projections in the DFT code, Au1's d orbitals hold 9.70 electrons, and dxy + dx²−y² − (dxz + dyz)/2 − dz² is 0.00, with z along the axis of Vzz; Au2's d orbitals hold 9.73 electrons, and dxy + dx²−y² − (dxz + dyz)/2 − dz² is +0.01, with z along the axis of Vzz; Au3's d orbitals hold 9.67 electrons, and dxy + dx²−y² − (dxz + dyz)/2 − dz² is +0.04, with z along the axis of Vzz. These counts move charge from anions to cations, so they compare only between sites with like neighbours, and to about 0.03 electron. A positive imbalance makes Vzz more positive, but uneven p orbitals, which aren't counted, often outweigh it.", "The gradient at Au1, Au2 and Au3 is less sure than the known error says. Those of linear gold(I) were 11 to 38% too small, and those of square-planar gold(III) up to 1.9 mm/s off, most of all where the measured one is near zero.", "At Ba, Sb1 and Sb2, a coarser mesh of k-points may change the gradient by up to a quarter, or by 0.04 × 10²¹ V/m² where it is small.", "Where the asymmetry is near 1, Vzz's sign and axis say little."]}, "run_times": {"this_property": ["r²SCAN+rVV10 single point with electric field gradients (20 atoms, 360 k-points): 47 s on 16 vCPUs (Intel Xeon).", "r²SCAN+rVV10 single point with electric field gradients on a coarser k-mesh as a check (20 atoms, 192 k-points): 74 s on 4 vCPUs (Intel Xeon).", "r²SCAN+rVV10 single point (20 atoms, 192 k-points): 42 s on 16 vCPUs (AMD EPYC).", "Together these used 29 vCPU-minutes."]}}